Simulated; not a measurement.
{"material": "Al(111) on ZrSi(111) (FeB structure)", "family": "metal films on silicides and a germanide", "design": {"metal": "Al(111)", "substrate": "ZrSi(111)"}, "interface": "Al(111) on ZrSi(111) (FeB structure)", "metal_structure": "fcc", "model": "A clean film on a clean face, at 0 K. It is strained to a common cell with at least six of its atoms to a layer, and never to a smaller one or a multiple of that, even where the two lattices match, so it usually meets the face at many different sites. The work of adhesion is the work to part them, or twice the metal's surface energy if that is less. The contact angle follows from it by the Young–Dupré equation.", "method": "r²SCAN+rVV10 with PAW at 450 eV, in the DFT code. The learned potential PET-MAD searched for the face's reconstruction and the film's placing, and DFT relaxed the lowest that it found, with the ceramic's lower half held and the film's outer layers rigid. There is no dipole correction. Each material's crystal and surface energy, and an insulator's band edges, were calculated once beforehand, and aren't among this design's timed runs.", "check_against_measurements": {"summary": "No measurement of wetting was found for these crystals, so the values are unchecked. On insulating oxides and halides, the same method's changes were 0.73 J/m² off, against 0.84 for predicting none.", "properties": {}}, "caution": "Some of these results are doubtful; see the notes after them.", "work_of_adhesion_J_per_m2": 2.06, "work_to_part_J_per_m2": 2.23, "work_to_part_before_sides_relax_J_per_m2": 2.89, "work_to_part_by_PET_MAD_J_per_m2": 1.97, "given_back_as_sides_relax_J_per_m2": {"film": 0.55, "ceramic": 0.12}, "contact_angle_degrees": 0, "metal_surface_energy_J_per_m2": 1.03, "ceramic_surface_energy_mean_of_both_faces_J_per_m2": 2.1, "first_layer_above_highest_ceramic_atom_angstrom": 1.49, "first_layer_to_nearest_ceramic_atom": {"Al–Si": {"least_angstrom": 2.47, "mean_angstrom": 2.73, "film_atoms": 15, "film_atoms_near_the_least": 12, "near_means_within_angstrom": 0.35}, "Al–Zr": {"least_angstrom": 2.85, "mean_angstrom": 3.06, "film_atoms": 15, "film_atoms_near_the_least": 13, "near_means_within_angstrom": 0.35}}, "in_the_top_angstrom_of_a_cell_of_the_bare_face": "2 Si and 1 Zr", "area_angstrom2": 99.6, "film_principal_strains": [0.0284, -0.0628], "angle_as_laid_between_film_shortest_in_plane_bond_and_face_shortest_repeat_degrees": 10.5, "k_mesh": [3, 2, 1], "crystals": ["ZrSi is indexed in Pnma, with a = 6.993 Å, b = 3.785 Å, c = 5.306 Å, as DFT relaxed it. It started from the Materials Project's entry mp-893, which PET-MAD relaxed first."], "structure_relaxed_by_PET_MAD": {"cell_angstrom": [[-7.952, 0.0, 0.0], [3.604, -12.528, 0.0], [0.0, 0.0, 27.725]], "elements": ["Si", "Si", "Zr", "Zr", "Si", "Si", "Zr", "Zr", "Zr", "Zr", "Si", "Si", "Zr", "Zr", "Si", "Si", "Si", "Si", "Zr", "Zr", "Si", "Si", "Zr", "Zr", "Zr", "Zr", "Si", "Si", "Zr", "Zr", "Si", "Si", "Si", "Si", "Zr", "Zr", "Si", "Si", "Zr", "Zr", "Zr", "Zr", "Si", "Si", "Zr", "Zr", "Si", "Si", "Al", "Al", "Al", "Al", "Al", "Al", "Al", "Al", "Al", "Al", "Al", "Al", "Al", "Al", "Al", "Al", "Al", "Al", "Al", "Al", "Al", "Al", "Al", "Al", "Al", "Al", "Al", "Al", "Al", "Al", "Al", "Al", "Al", "Al", "Al", "Al", "Al", "Al", "Al", "Al", "Al", "Al", "Al", "Al", "Al", "Al", "Al", "Al", "Al", "Al", "Al", "Al", "Al", "Al", "Al", "Al", "Al", "Al", "Al", "Al"], "positions_angstrom": [[-1.651, -0.516, 5.5], [0.151, -6.78, 5.5], [-4.224, -0.009, 6.171], [-2.422, -6.273, 6.171], [-4.617, -4.731, 6.109], [-2.815, -10.995, 6.109], [-2.462, -2.905, 6.548], [-0.66, -9.169, 6.548], [0.643, -4.364, 6.793], [2.445, -10.628, 6.793], [-5.14, -2.494, 6.846], [-3.339, -8.758, 6.846], [-7.369, -0.874, 7.169], [-5.567, -7.138, 7.169], [-2.014, -0.578, 7.834], [-0.212, -6.841, 7.834], [-1.596, -4.846, 8.235], [0.206, -11.11, 8.235], [-4.246, -4.543, 8.864], [-2.444, -10.807, 8.864], [-6.489, -2.975, 8.987], [-4.688, -9.238, 8.987], [-4.234, -1.149, 9.283], [-2.432, -7.413, 9.283], [-1.15, -2.519, 9.563], [0.647, -8.78, 9.573], [-6.854, -0.724, 9.838], [-5.077, -6.999, 9.86], [0.658, -5.416, 10.004], [2.464, -11.671, 10.002], [-1.98, -5.091, 10.605], [-0.171, -11.345, 10.624], [-3.363, -3.101, 11.007], [-1.568, -9.374, 11.027], [-5.996, -2.786, 11.716], [-4.203, -9.03, 11.697], [-0.292, -1.178, 11.793], [1.518, -7.486, 11.908], [-4.201, -5.668, 12.088], [-2.399, -11.926, 12.106], [-2.946, -0.72, 12.501], [-1.172, -7.026, 12.454], [1.133, -5.274, 12.768], [2.934, -11.447, 12.748], [-1.106, -3.682, 12.742], [0.648, -9.926, 12.799], [-3.746, -3.212, 13.35], [-2.05, -9.578, 13.372], [-0.627, -8.396, 15.106], [-3.459, -7.734, 14.252], [-3.382, -11.673, 14.982], [-1.775, -13.826, 14.163], [-0.846, -15.958, 15.73], [-2.788, -5.289, 14.577], [-5.806, -8.618, 14.948], [-6.065, -11.304, 15.137], [-4.88, -13.746, 14.343], [-3.23, -15.97, 14.604], [-5.418, -5.878, 15.036], [-0.766, -11.411, 14.779], [0.618, -13.699, 15.46], [-5.743, -15.913, 15.586], [-8.151, -5.785, 15.008], [-1.601, -6.971, 17.484], [-4.233, -7.069, 17.457], [-3.083, -9.376, 16.435], [-1.87, -11.881, 17.377], [-0.673, -14.377, 17.762], [0.718, -17.078, 17.595], [-6.895, -7.051, 17.212], [-5.667, -9.512, 17.563], [-4.484, -11.96, 17.563], [-3.208, -14.307, 16.742], [-1.976, -17.12, 17.717], [-0.5, -9.494, 17.59], [-7.173, -11.948, 17.565], [-5.792, -14.4, 17.695], [-4.554, -17.018, 17.638], [-1.608, -5.352, 19.922], [-4.258, -5.352, 19.922], [-3.007, -7.858, 19.922], [-1.757, -10.363, 19.922], [-0.506, -12.869, 19.922], [0.745, -15.374, 19.922], [-6.909, -5.352, 19.922], [-5.658, -7.858, 19.922], [-4.407, -10.363, 19.922], [-3.156, -12.869, 19.922], [-1.906, -15.374, 19.922], [-8.309, -7.858, 19.922], [-7.058, -10.363, 19.922], [-5.807, -12.869, 19.922], [-4.556, -15.374, 19.922], [-1.707, -8.693, 22.225], [-4.358, -8.693, 22.225], [-3.107, -11.198, 22.225], [-1.856, -13.704, 22.225], [-0.605, -16.21, 22.225], [-2.958, -6.187, 22.225], [-7.008, -8.693, 22.225], [-5.757, -11.198, 22.225], [-4.507, -13.704, 22.225], [-3.256, -16.21, 22.225], [-5.608, -6.187, 22.225], [-0.456, -11.198, 22.225], [0.795, -13.704, 22.225], [-5.906, -16.21, 22.225], [-8.259, -6.187, 22.225]]}, "structure_relaxed_by_DFT": {"cell_angstrom": [[-7.952, 0.0, 0.0], [3.604, -12.528, 0.0], [0.0, 0.0, 27.725]], "elements": ["Si", "Si", "Zr", "Zr", "Si", "Si", "Zr", "Zr", "Zr", "Zr", "Si", "Si", "Zr", "Zr", "Si", "Si", "Si", "Si", "Zr", "Zr", "Si", "Si", "Zr", "Zr", "Zr", "Zr", "Si", "Si", "Zr", "Zr", "Si", "Si", "Si", "Si", "Zr", "Zr", "Si", "Si", "Zr", "Zr", "Zr", "Zr", "Si", "Si", "Zr", "Zr", "Si", "Si", "Al", "Al", "Al", "Al", "Al", "Al", "Al", "Al", "Al", "Al", "Al", "Al", "Al", "Al", "Al", "Al", "Al", "Al", "Al", "Al", "Al", "Al", "Al", "Al", "Al", "Al", "Al", "Al", "Al", "Al", "Al", "Al", "Al", "Al", "Al", "Al", "Al", "Al", "Al", "Al", "Al", "Al", "Al", "Al", "Al", "Al", "Al", "Al", "Al", "Al", "Al", "Al", "Al", "Al", "Al", "Al", "Al", "Al", "Al", "Al"], "positions_angstrom": [[-1.651, -0.516, 5.5], [0.151, -6.78, 5.5], [-4.224, -0.009, 6.171], [-2.422, -6.273, 6.171], [-4.617, -4.731, 6.109], [-2.815, -10.995, 6.109], [-2.462, -2.905, 6.548], [-0.66, -9.169, 6.548], [0.643, -4.364, 6.793], [2.445, -10.628, 6.793], [-5.14, -2.494, 6.846], [-3.339, -8.758, 6.846], [-7.369, -0.874, 7.169], [-5.567, -7.138, 7.169], [-2.014, -0.578, 7.834], [-0.212, -6.841, 7.834], [-1.596, -4.846, 8.235], [0.206, -11.11, 8.235], [-4.246, -4.543, 8.864], [-2.444, -10.807, 8.864], [-6.489, -2.975, 8.987], [-4.688, -9.238, 8.987], [-4.234, -1.149, 9.283], [-2.432, -7.413, 9.283], [-1.156, -2.526, 9.55], [0.644, -8.782, 9.57], [-6.85, -0.717, 9.834], [-5.074, -6.994, 9.866], [0.648, -5.413, 9.996], [2.45, -11.667, 9.983], [-1.99, -5.092, 10.612], [-0.184, -11.346, 10.63], [-3.388, -3.094, 11.007], [-1.593, -9.373, 11.039], [-6.032, -2.777, 11.72], [-4.23, -9.031, 11.711], [-0.327, -1.184, 11.755], [1.5, -7.489, 11.889], [-4.225, -5.658, 12.088], [-2.434, -11.928, 12.092], [-2.945, -0.731, 12.475], [-1.174, -7.032, 12.446], [1.103, -5.282, 12.77], [2.895, -11.467, 12.724], [-1.119, -3.666, 12.714], [0.63, -9.918, 12.778], [-3.759, -3.198, 13.34], [-2.072, -9.605, 13.412], [-0.61, -8.397, 15.09], [-3.478, -7.725, 14.232], [-3.357, -11.534, 14.938], [-1.802, -13.796, 14.188], [-0.83, -15.939, 15.704], [-2.81, -5.28, 14.57], [-5.804, -8.608, 14.936], [-6.025, -11.315, 15.12], [-4.771, -13.715, 14.298], [-3.246, -15.968, 14.617], [-5.442, -5.869, 15.076], [-0.72, -11.412, 14.798], [0.657, -13.7, 15.416], [-5.759, -15.89, 15.558], [-8.174, -5.788, 15.01], [-1.662, -6.997, 17.443], [-4.28, -7.031, 17.441], [-3.03, -9.316, 16.5], [-1.876, -11.871, 17.328], [-0.662, -14.347, 17.72], [0.7, -17.083, 17.564], [-6.953, -7.061, 17.279], [-5.659, -9.518, 17.538], [-4.494, -11.973, 17.497], [-3.228, -14.353, 16.807], [-2.005, -17.072, 17.664], [-0.483, -9.513, 17.574], [-7.181, -11.952, 17.52], [-5.819, -14.393, 17.673], [-4.576, -17.048, 17.584], [-1.608, -5.338, 19.887], [-4.258, -5.338, 19.887], [-3.008, -7.843, 19.887], [-1.757, -10.349, 19.887], [-0.506, -12.854, 19.887], [0.745, -15.36, 19.887], [-6.909, -5.338, 19.887], [-5.658, -7.843, 19.887], [-4.408, -10.349, 19.887], [-3.157, -12.854, 19.887], [-1.906, -15.36, 19.887], [-8.309, -7.843, 19.887], [-7.058, -10.349, 19.887], [-5.807, -12.854, 19.887], [-4.556, -15.36, 19.887], [-1.707, -8.678, 22.19], [-4.358, -8.678, 22.19], [-3.107, -11.184, 22.19], [-1.856, -13.69, 22.19], [-0.605, -16.195, 22.19], [-2.958, -6.173, 22.19], [-7.008, -8.678, 22.19], [-5.758, -11.184, 22.19], [-4.507, -13.69, 22.19], [-3.256, -16.195, 22.19], [-5.609, -6.173, 22.19], [-0.456, -11.184, 22.19], [0.795, -13.69, 22.19], [-5.907, -16.195, 22.19], [-8.259, -6.173, 22.19]]}, "work_of_adhesion_is_capped": "The calculated work to part is larger than the metal's own work of cohesion, so the work of adhesion is the latter. The work to part is the interface's, and a margin of under about 0.1 J/m² doesn't settle which would break first.", "notes_on_the_results": {"warnings": ["The first layer's atoms have moved sideways against one another by 0.6 Å in rms, so that layer has turned or rearranged under the rest of the film, and the results are for that structure. In PET-MAD this placing takes 1.97 J/m² to part, against a median of 1.94 for all 16."]}, "run_times": ["search of a film's placings with PET-MAD (108 atoms): 96 s on 16 vCPUs (AMD EPYC).", "r²SCAN+rVV10 relaxation of a slab, 6 runs (48 to 108 atoms): 33 to 435 s each on 16 vCPUs (AMD EPYC)."]}